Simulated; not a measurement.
{"formula": "Sc2Rh5Si", "space_group": "Pbam", "property": "Bader charges", "method": {"name": "r²SCAN, with Bader's analysis of the density", "program": "our DFT code", "known_error": "In our tests on over 100 crystals, our DFT code's and VASP's mean charges of an element differed by 0.01 e in the median, and by about 0.3 e at most, in perchlorates, where our DFT code's match a calculation with all the electrons."}, "notes": ["Sites are numbered by element in the order of the structure's list, and are given only where an element's atoms differ by 0.05 e or more.", "A Bader charge is not an oxidation state: in a salt it's usually smaller, and in an alloy it also counts how the atoms share the space.", "Our own script averages the atoms' charges, and gives any maximum of the density on a bond between two like atoms of a non-metal or metalloid to those atoms.", "Electrons between the atoms, as in an electride, count as an atom's unless the density has a maximum there."], "structure": {"cell": {"a": 5.423, "b": 10.603, "c": 4.032}, "sites": [["Sc", "4g", 0.1678, 0.1403, 0], ["Rh", "2b", 0, 0, 0.5], ["Rh", "4g", 0.1734, 0.3969, 0], ["Rh", "4h", 0.0808, 0.7384, 0.5], ["Si", "2d", 0, 0.5, 0.5]], "relaxed_in": "r²SCAN", "starting_structure": "a calculated one from the Alexandria database"}, "values": {"mean_charges_e": {"Sc": 1.58, "Rh": -0.74, "Si": 0.54}, "charges_of_unlike_sites_e": {"Rh1": -0.7, "Rh2": -0.82, "Rh3": -0.68}, "mean_basin_volumes_Å3": {"Sc": 9.1, "Rh": 17.2, "Si": 11.6}}, "ground_state": {"method": "r²SCAN", "program": "our DFT code", "energy_above_hull_meV_per_atom": 0, "magnetic_order": "none"}, "run_times": {"this_property": ["Our DFT code, r²SCAN single point with Bader charges (16 atoms, 378 k-points): 18 s on 16 vCPUs (AMD EPYC)."]}}